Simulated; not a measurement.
{"formula": "ZnO", "space_group": "P6_3mc", "property": "the band gap in LAK, TASK, mTASK or HLE17, semilocal stand-ins for a hybrid", "method": {"name": "a meta-GGA made for gaps, starting from the crystal as relaxed in r²SCAN", "program": "VASP 6.6.1", "settings": {"functional": "TASK"}, "run_in": "TASK", "in_general": "Each meta-GGA is self-consistent on the ground state's structure and magnetic order, without spin–orbit coupling. In our tests against measured gaps, mean errors for s–p semiconductors and wide-gap insulators were: TASK +0.1 and −0.5 eV, mTASK +0.4 and +0.5, LAK −0.2 and −2.4, HLE17 −0.3 and −1.7, and r²SCAN −0.6 and −2.5. All were low for oxides with empty d shells, and TASK averaged −0.7 in oxides and fluorides. VASP gives the levels, and our own scripts find the band edges. Any check in GPAW calls Libxc through a wrapper of our own for LAK and HLE17, and makes some of its PAW files afresh."}, "structure": {"cell": {"a": 3.236, "c": 5.21}, "sites": [["Zn", "2b", "1/3", "2/3", 0], ["O", "2b", "1/3", "2/3", 0.3798]], "relaxed_in": "r²SCAN", "starting_structure": "a measured one from the Crystallography Open Database"}, "values": {"band_gap_in_TASK_in_eV": 2.07, "excess_of_the_least_direct_gap_over_the_band_gap_in_TASK_in_eV": 0}, "notes_on_the_results": {"notes": ["Band gap in TASK, by VASP, on the structure that r²SCAN gave: 2.07 eV, direct, at Γ.", "Band gap in r²SCAN itself, by our DFT code in the ground state: 1.24 eV, direct, at Γ."]}, "run_times": {"this_calculation": ["VASP, TASK ground state and band-edge search (4 atoms, 245 k-points): 21 s on 16 vCPUs (AMD EPYC)."]}}